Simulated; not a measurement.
{"formula": "HfCo6Si4", "space_group": "P-6m2", "property": "magnetic moments under pressure", "method": {"name": "r²SCAN, from cells of slightly less and more volume with the shape and atoms relaxed, at 0 K", "program": "dft", "known_error": "In our tests of r²SCAN on three strongly magnetic metals, the net moment's fall with pressure was within 12% of the measured one in two of them, but three times too small in YFe₂, and in 29 crystals whose d ln m/d ln V was 1 or more, another meta-GGA found no magnetic order in half, and typically differed by a factor of two in the rest."}, "notes": ["The values leave out spin–orbit coupling.", "The remaining notes are on the crystal's structure and ground state.", "r²SCAN puts the magnetic metals Cr, Fe and Co too low in energy beside many of their compounds, so one that has been made can seem unstable, most of all where that element is among its competing phases.", "r²SCAN can give a metal moments that are too large, or that the real one lacks, and can choose the wrong order."], "values": {"log_moment_slope_with_log_volume": 6.02, "hydrostatic_bulk_modulus_GPa": 215}, "structure": {"cell": {"a": 6.472, "c": 3.53}, "sites": [["Hf", "1a", 0, 0, 0], ["Co", "3j", 0.5339, 0.4661, 0], ["Co", "3k", 0.2025, 0.7975, 0.5], ["Si", "1c", "1/3", "2/3", 0], ["Si", "3k", 0.8029, 0.1971, 0.5]], "relaxed_in": "r²SCAN", "starting_structure": "a guess, made by putting other elements into a structure that a learned potential had relaxed, and scaling its cell"}, "ground_state": {"method": "r²SCAN", "program": "dft", "energy_above_hull_meV_per_atom": 9, "magnetic_order": "antiferromagnetic"}, "notes_on_the_results": {"notes": ["With 2% less and more volume (steps of 0.02 in ln V), and the shape and atoms relaxed, in the same magnetic order, the pressure changes by +4.49 and −4.09 GPa, which is a bulk modulus of 215 GPa. Each 1% of volume changes a by 0.34% and c by 0.32%.", "The integral of the spin density's size, which is 0.26 μB per atom, changes by −12.46% when squeezed and by +11.62% when stretched, so d ln m/d ln V is 6.02."]}, "run_times": {"this_property": ["r²SCAN relaxation in a fixed cell, 7 runs (22 atoms, 448 k-points, spin-polarised): from 68 s (2 steps) to 2.4 min (4 steps) on 16 vCPUs (Intel Xeon), summing to 12 min."]}}